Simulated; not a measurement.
{"formula": "SrMgO2", "space_group": "Pnma", "property": "Seebeck coefficient against doping and temperature", "of": {"carriers": "electrons"}, "method": {"name": "Boltzmann equation at a constant relaxation time, on HSE06's bands with spin–orbit coupling, as our own script fitted them to its levels and r²SCAN's", "program": "The DFT code and BoltzTraP2 26.3.1", "known_error": "In our only tests with gaps over 1 eV in r²SCAN, on three oxides and TiCoSb, whose gaps reach 2.2 eV, it fell short of all 14 measured coefficients, typically by a third. Our checks add no k-points between the lines that a note describes, so a value can occasionally be off by several times what they show, above all where many bands cross near an edge, as in a supercell."}, "notes": ["Each mass is that of one parabolic band with as many electrons and the same conductivity or Seebeck coefficient.", "The values without an axis are for grains of all orientations side by side.", "While one sign of carrier conducts, the coefficient depends on how the relaxation time changes with energy, and not on its length. The second set of values has scattering in proportion to the density of states, which in doped crystals missed measurements by more, nearly always falling short, and sometimes had the wrong sign.", "The highest power factor is sought among the dopings of 10¹⁷ to 10²¹ per cm³ that give the coefficient the carriers' own sign, and leave the Fermi level within 0.5 eV of the gap.", "Doping only moves the Fermi level in the static crystal's bands, which is crude at 10²¹ per cm³. Phonon drag and polarons are left out, and whether the crystal can be so doped or so heated isn't calculated.", "The remaining notes are on the crystal's structure and ground state.", "The gap in r²SCAN is typically 20 to 30% too narrow, by our tests."], "caution": "Some of these results are doubtful; see the notes after them.", "structure": {"cell": {"a": 5.828, "b": 3.35, "c": 11.313}, "sites": [["Sr", "4c", 0.1723, 0.25, 0.1309], ["Mg", "4c", 0.3152, 0.25, 0.8685], ["O", "4c", 0.0712, 0.25, 0.7435], ["O", "4c", 0.25, 0.25, 0.4585]], "relaxed_in": "r²SCAN", "starting_structure": "a calculated one from the Open Quantum Materials Database"}, "values": {"net_doping_per_cm3": [1e+18, 1e+19, 1e+20, 1e+21], "seebeck_coefficient_microvolt_per_K": {"300 K": [-367, -180, -53, null], "600 K": [-457, -263, -99, null], "900 K": [-511, -315, -138, null]}, "seebeck_coefficient_with_scattering_by_density_of_states_microvolt_per_K": {"300 K": [-322, -141, -32, null], "600 K": [-409, -217, -65, null], "900 K": [-460, -265, -94, null]}, "seebeck_coefficient_by_axis_microvolt_per_K": {"a": {"300 K": [-367, -180, -53, null], "600 K": [-457, -263, -100, null], "900 K": [-512, -316, -139, null]}, "b": {"300 K": [-367, -180, -53, null], "600 K": [-457, -263, -100, null], "900 K": [-512, -316, -140, null]}, "c": {"300 K": [-366, -180, -52, null], "600 K": [-456, -262, -98, null], "900 K": [-509, -313, -135, null]}}, "conductivity_over_relaxation_time_1e18_per_ohm_m_s": {"300 K": [0.074, 0.74, 6.9, null], "600 K": [0.072, 0.71, 6.8, null], "900 K": [0.07, 0.69, 6.6, null]}, "conductivity_over_relaxation_time_by_axis_1e18_per_ohm_m_s": {"a": {"300 K": [0.079, 0.78, 7.4, null], "600 K": [0.077, 0.76, 7.3, null], "900 K": [0.074, 0.74, 7.1, null]}, "b": {"300 K": [0.074, 0.74, 6.9, null], "600 K": [0.072, 0.72, 6.8, null], "900 K": [0.07, 0.7, 6.7, null]}, "c": {"300 K": [0.07, 0.69, 6.4, null], "600 K": [0.067, 0.67, 6.3, null], "900 K": [0.064, 0.64, 6.1, null]}}, "fermi_level_above_the_conduction_band_bottom_eV": {"300 K": [-0.04, 0.03, 0.2, null], "600 K": [-0.14, -0.02, 0.19, null], "900 K": [-0.27, -0.08, 0.17, null]}, "conductivity_mass_in_electron_masses": {"300 K": [0.38, 0.38, 0.41, null], "600 K": [0.39, 0.39, 0.41, null], "900 K": [0.4, 0.41, 0.43, null]}, "seebeck_mass_in_electron_masses": {"300 K": [0.37, 0.37, 0.38, null], "600 K": [0.38, 0.38, 0.39, null], "900 K": [0.38, 0.38, 0.39, null]}, "highest_power_factor_over_relaxation_time_1e10_W_per_m_K2_s": {"300 K": 2.5, "600 K": 7.0, "900 K": 13}, "doping_at_that_power_factor_per_cm3": {"300 K": 2e+19, "600 K": 6e+19, "900 K": 1e+20}, "seebeck_coefficient_at_that_power_factor_microvolt_per_K": {"300 K": -129, "600 K": -131, "900 K": -133}, "gap_of_these_bands_eV": 5.24}, "ground_state": {"method": "r²SCAN", "program": "dft", "energy_above_hull_meV_per_atom": 104, "magnetic_order": "none"}, "notes_on_the_results": {"notes": ["The bands are r²SCAN's, corrected by a fit to HSE06's own levels at 39 k-points. Near the edges the fit misses a point that is left out of it by about 6 meV, on average.", "The bands have a gap of 5.24 eV, against a gap of 4.38 eV in r²SCAN with spin–orbit coupling.", "Within 0.3 eV of their bottom, the conduction bands have minima at Γ (one valley).", "The sums count the calculated bands' states within 1.2 eV of the band edges, with BoltzTraP2's limit on the Fermi function's argument (fd._FD_XMAX) set to 60. For the second set, our script finds the mean squared velocity at each energy in bins of 0.005 meV, on up to eight randomly shifted k-meshes.", "BoltzTraP2 interpolated the bands from 684 k-points that symmetry leaves distinct, and misses further points near the edges by about 1 meV. The crystal's lattice planes lie up to 11.3 Å apart, so each k-point near a band edge was put on a line of 16 across the zone, at right angles to those planes. As a check, the sums were repeated with lines of half as many, and with a Fourier series that is smoother from one line to the next, each time with other random shifts. That changes the given tables of Seebeck coefficients and conductivities by 1% or less, with a coefficient's size taken as at least 86 μV/K and at most 500.", "A null Seebeck coefficient at one doping is where the Fermi level would lie over 0.5 eV beyond the gap, which wasn't calculated.", "The remaining notes are on the crystal's structure and ground state.", "Started from a learned potential's guess instead, DFT relaxes the crystal into another form, with space group Pnma and 13.22 Å³ per atom, which is 17 meV per atom lower, and which the energy above the hull doesn't count."]}, "run_times": {"this_property": ["r²SCAN+SOC single point with band energies, 5 runs (16 atoms, 48 k-points): from 8 s (bands at 9 k-points) to 36 s (bands at 99 k-points) on 16 vCPUs (AMD EPYC), summing to 93 s.", "Gaussian-process model of a hybrid's correction to the bands, 3 runs: 1 to 2 s each on 4 vCPUs (Intel Xeon), summing to 5 s.", "HSE06+SOC single point with band energies, 2 runs (16 atoms, 20 k-points, light settings): 71 s (bands at 12 k-points) and 1.9 min (bands at 18 k-points) on 16 vCPUs (AMD EPYC).", "r²SCAN+SOC single point with band energies, 5 runs (16 atoms, 48 k-points): from 40 s to 83 s (both of those: bands at 107 k-points) on 16 vCPUs (Intel Xeon), summing to 4.8 min.", "BoltzTraP2, band interpolation and Boltzmann transport, 3 runs (16 atoms, 20 bands): from 21 s (372 irreducible k-points) to 35 s (684 irreducible k-points) on 4 vCPUs (AMD EPYC), summing to 88 s.", "BoltzTraP2, band interpolation and search for valleys (16 atoms, 20 bands, 156 irreducible k-points): 4 s on 4 vCPUs (AMD EPYC).", "Together these used 2.6 vCPU-hours."]}}